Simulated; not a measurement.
{"formula": "Y3AsSe2", "space_group": "Immm", "property": "optical response and colour of a metal", "method": {"name": "r²SCAN", "program": "dft", "known_error": "In our tests on 21 metals, its reflectance near 633 nm missed the measured one by 4 percentage points in the median, but by 19 to 28 in copper, TiN and AuAl₂, and in an earlier test by 38 in VN."}, "notes": ["The spectrum is that of independent particles, without local fields or spin–orbit coupling. The free electrons' damping isn't calculated, but taken as 0.1 eV. The transitions between bands are smeared by 0.1 eV, and their lifetimes, which would smooth peaks and dips, are left out.", "A reflectance is a flat surface's at normal incidence, and the colour is that of its mirror reflection in daylight. They and ε are means over polarisations. The film is free-standing and has that mean ε, and the sunlight is AM1.5G. The sphere is far smaller than the wavelength, and a value for a range is a mean over photon energy. The dip is the lowest clear local minimum from 390 to 750 nm, and its place is only rough.", "The lowest plasmon is taken as the first energy at which ε₁ rises through zero with an ε₂ under 2, or under 5 if that zero is sharp. The strongest peak of energy loss can lie far higher."], "values": {"unscreened_plasma_energy_of_free_electrons_eV": 5.1, "least_unscreened_plasma_energy_over_polarisations_eV": 4.54, "polarisation_of_plasmon_and_onset": "along b", "lowest_plasmon_eV": 2.0, "interband_onset_eV": null, "width_of_clear_window_above_plasmon_eV": 0.21, "reflectance_percent": {"450 nm": 18, "550 nm": 8, "633 nm": 25, "650 nm": 35}, "permittivity_at_633_nm": {"ε1": -0.36, "ε2": 1.5}, "dip_in_reflectance": {"wavelength_nm": 570, "reflectance_percent": 7}, "interband_ε2": {"0.5 eV": 7.4, "0.75 eV": 12, "1 eV": 3.6, "1.25 eV": 1.8, "1.5 eV": 1.3, "2 eV": 1.2, "3 eV": 3.1, "5 eV": 7.9}, "plasmonic_quality_−ε1/ε2_at_633_nm": 0.24, "colour_CIELAB": {"L*": 40, "a*": 22, "b*": -15, "C*": 26}, "sunlight_absorbed_by_an_opaque_piece_percent": 46, "daylight_through_a_10_nm_film_percent": 83, "width_of_hyperbolic_range_eV": 0.0, "absorption_of_a_small_sphere_in_water_um2_per_um3": {"400 to 700 nm": 17, "700 to 1350 nm": 27}, "mean_interband_ε2_from_800_to_2500_nm": 5.2}, "structure": {"cell": {"a": 4.09, "b": 5.769, "c": 12.31}, "sites": [["Y", "2a", 0, 0, 0], ["Y", "4i", 0, 0, 0.3414], ["As", "2d", 0.5, 0, 0.5], ["Se", "4j", 0.5, 0, 0.1687]], "relaxed_in": "r²SCAN", "starting_structure": "a calculated one from the Alexandria database"}, "ground_state": {"method": "r²SCAN", "program": "dft", "energy_above_hull_meV_per_atom": 0, "magnetic_order": "none"}, "notes_on_the_results": {"notes": ["The free electrons' plasma energy is 5.10 eV (5.1 along a, 5.6 along b and 4.5 along c). The plasmon is given for light polarised along b, where the crystal conducts best. With the transitions between bands, the lowest plasmon lies at 2.00 eV, where that polarisation's ε₁ rises through zero and ε₂, with the free electrons' part, is 1.3. By axis, the lowest plasmons are: 1.98 eV along a, 2.00 eV along b and 2.00 eV along c.", "Up to 8 eV, the mean ε₂ of the transitions between bands has a local peak of 8.8 at 6.3 eV. For light polarised along b, the ε₂ of the transitions between bands is already over 1 at 0.3 eV, the lowest energy that is looked at, so no onset is given. But it falls under 1 higher up. Counting only energies below 5 eV, it stays there longest from 0.68 eV, and that stretch ends at 2.22 eV. It stays under 1 from the plasmon up to 2.22 eV, which is a clear window of 0.21 eV.", "At 633 nm, depending on the polarisation, it reflects 22% along a, 27% along b and 26% along c, a contrast of 5 points.", "Between 0.5 and 5 eV, a small sphere of it in water absorbs with its most prominent peak at 1.69 eV, where its cross-section for each volume is 106 μm² per μm³ and ε is −3.5 + 1.4i for the polarisation that absorbs most. The sphere's plasmon needs ε₁ near −3.5 and a small ε₂.", "From 6.68 eV to 7.62 eV, ε₁ is negative for one polarisation and positive for another. But to count as hyperbolic it has to be larger in size than ε₂ in both, and no such range is 0.05 eV wide. Within that stretch it comes nearest at 6.84 eV, where ε is −0.52 + 7.5i along a, 0.55 + 7.7i along b and 0.39 + 6.9i along c."]}, "run_times": {"this_property": ["r²SCAN single point with independent-particle optics (6 atoms, 432 k-points, 98 bands, k·p interpolation between the k-points): 78 s on 4 vCPUs (AMD EPYC)."]}}